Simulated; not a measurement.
{"formula": "Ca6MoO8", "space_group": "I4/mmm", "property": "surface energy and band edges", "of": {"face": "(0 0 1)", "terminations": ["O, with Ca4O2 at 0.24 Å beneath it as cut", "Ca2MoO4, with O at 2.14 Å beneath it as cut"]}, "method": {"name": "r²SCAN+U (U = 2.7 eV on Mo) on a slab, with HSE06 for the band edges that are marked so", "program": "dft", "known_error": "Magnets with a gap are untested, and on ten faces of other crystals ionisation energies were on average 0.8 eV too low in r²SCAN and 0.4 eV off in HSE06, and up to 1.7 and 1.1 too low. No slab in those tests had a U."}, "notes": ["Those differ slightly, which adds to the error of any difference between the runs, and can by itself fail a check.", "The slab was started in the crystal's magnetic order, and no other was tried at the face.", "The band edges are the crystal's own, and leave out the face's states in the gap, which either side may hold.", "The moments are sizes, for each element's outermost atoms, however deep those lie. Each is within a sphere whose radius is about 0.4 of its atom's shortest bond, so a change in that bond at the face changes the value by that alone.", "The cut breaks 13.4 Ca–O (2.38 to 2.40 Å) and 2.2 Mo–O (2.14 Å) bonds per nm², for the two new faces together.", "The slab's two sides differ, so its energy and stress are their means, and any pair of numbers is in the order of the terminations.", "In the slab's middle, the orbitals that have a U started from the crystal's own filling. Near its faces they went on from a thinner slab's, which had started from that too. The free atoms were slightly shaken. The outer ions' other fillings weren't searched, and one may lie lower.", "The slab is bare and stoichiometric. A learned potential (PET-OMat) chose its cut and starting positions, from which r²SCAN+U relaxed it, with its middle held. A reconstruction may have been missed.", "The remaining notes are on the crystal's structure and ground state.", "The gap in r²SCAN+U may be too narrow, but a U on Mo or W can also open a gap in a crystal that is really a metal.", "r²SCAN+U can choose the wrong magnetic order, or give one to a crystal that really has none.", "With a U, an order of the d orbitals can distort a crystal far more than it really does."], "caution": "Some of these results are doubtful; see the notes after them.", "structure": {"cell": {"a": 6.682, "c": 9.524}, "sites": [["Ca", "4c", 0, 0.5, 0], ["Ca", "8f", 0.25, 0.25, 0.25], ["Mo", "2a", 0, 0, 0], ["O", "4d", 0, 0.5, 0.25], ["O", "4e", 0, 0, 0.225], ["O", "8h", 0.2166, 0.2166, 0]], "relaxed_in": "r²SCAN+U (U = 2.7 eV on Mo)", "starting_structure": "a calculated one from the Alexandria database", "slab": {"atoms": 90, "thickness_A": 28.6, "surface_cell": {"a": 6.68, "b": 6.68, "gamma": 90.0}}}, "values": {"mean_surface_energy_J_per_m2": 0.81, "ionisation_energy_eV": [3.13, 3.24], "electron_affinity_eV": [1.53, 1.64], "ionisation_energy_hse06_eV": [2.97, 3.11], "electron_affinity_hse06_eV": [1.15, 1.29], "filled_surface_states_above_valence_top_eV": 0.22, "mean_tensile_surface_stress_averaged_over_directions_N_per_m": 1.4, "outer_atoms_move_out_from_slab_middle_A": [{"O": -0.02}, {"O": -0.07, "Ca": 0.05, "Mo": -0.17}], "moment_within_spheres_of_topmost_atoms_μB": [{"Mo": 1.12}, {"Mo": 1.08}], "their_moment_within_spheres_in_the_crystal_μB": [{"Mo": 1.12}, {"Mo": 1.12}]}, "ground_state": {"method": "r²SCAN+U", "program": "dft", "energy_above_hull_meV_per_atom": 9, "magnetic_order": "antiferromagnetic"}, "notes_on_the_results": {"notes": ["In HSE06 the crystal and the slab may have their open shells in different states, so its band edges are less sure.", "The remaining notes are on the crystal's structure and ground state.", "The crystal's structure is within 0.1 Å of space group Fm-3m.", "The crystal's relaxation began in space group Fm-3m with 15 atoms in the primitive cell, and didn't keep that symmetry."]}, "run_times": {"this_property": ["The learned potential PET-OMat, first guess at the structure, which DFT may not use (30 atoms): 11 s on 4 vCPUs (AMD EPYC).", "The learned potential PET-OMat, screening and relaxations of candidate slabs, 4 runs: from 61 s (at most 96 atoms, 1 face) to 4.3 min (at most 200 atoms, 7 faces) on 16 vCPUs (AMD EPYC), summing to 8.3 min.", "r²SCAN+U single point, 13 runs (spin-polarised): from 17 s (30 atoms, 54 k-points) to 8.0 min (150 atoms, 9 k-points, cell with vacuum) on 16 vCPUs, summing to 33 min.", "r²SCAN+U single point, 2 runs (30 atoms, spin-polarised): 23 s (3×3×3 k-mesh) and 28 s (30 k-points) on 4 vCPUs (AMD EPYC).", "r²SCAN+U relaxation in a fixed cell, 10 runs (spin-polarised): from 54 s (30 atoms, 30 k-points, 6 steps) to 8.9 min (90 atoms, 4 k-points, cell with vacuum, 10 steps) on 16 vCPUs, summing to 43 min.", "r²SCAN+U single point with band energies, 3 runs (spin-polarised, cell with vacuum): from 5.4 min (90 atoms, 9 k-points, bands at 20 k-points) to 13 min (150 atoms, 9 k-points, bands at 14 k-points) on 16 vCPUs (AMD EPYC), summing to 26 min.", "r²SCAN+U single point with band energies (30 atoms, 3×3×3 k-mesh, bands at 1 k-point, spin-polarised): 25 s on 4 vCPUs (AMD EPYC).", "HSE06 single point with band energies (30 atoms, 3×3×3 k-mesh, bands at 3 k-points, spin-polarised): 76 s on 16 vCPUs (AMD EPYC).", "PBEsol+U single point, 2 runs (30 atoms, 8 k-points, spin-polarised): 12 s each on 4 vCPUs (AMD EPYC).", "PBEsol+U search for the lowest filling of the orbitals (30 atoms, 8 k-points, spin-polarised, light settings): 68 s on 4 vCPUs (AMD EPYC).", "HSE06 single point with band energies (30 atoms, 3×3×3 k-mesh, bands at 3 k-points, spin-polarised): 3.5 min on 32 vCPUs (AMD EPYC).", "HSE06 single point (60 atoms, 4 k-points, spin-polarised, cell with vacuum): 46 min on 16 vCPUs (AMD EPYC).", "HSE06 single point (90 atoms, 4 k-points, spin-polarised, cell with vacuum): 1.9 h on 32 vCPUs (AMD EPYC).", "HSE06 single point, unfinished (60 atoms, 6 k-points, spin-polarised, cell with vacuum): 10 h on 16 vCPUs (AMD EPYC).", "Together these used 264 vCPU-hours.", "These runs were for 3 cuts of its faces together."]}}